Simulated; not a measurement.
{"formula": "ZnNiPdF6", "space_group": "P-31c", "property": "effective masses", "method": {"name": "r²SCAN+U without spin–orbit coupling or phonons, as the bare bands' conductivity masses, averaged over each edge's carriers at 300 K", "program": "The DFT code and BoltzTraP2 26.3.1"}, "notes": ["A carrier's mass is the harmonic mean over directions.", "The distance to the next band is the least at one k-point, among the states within 0.1 eV of the edge.", "A density-of-states mass is that of one band with both spins which would hold as many carriers.", "The moments are held in their order, which a real crystal may have lost at 300 K. Another order, even of nearly the same energy, can halve or double a heavy mass.", "These masses can depend strongly on the U, and with the same U two codes differed by a quarter in one of our tests. Real carriers in such a crystal may hop as small polarons, which are left out.", "The remaining notes are on the crystal's structure and ground state.", "r²SCAN+U can choose the wrong magnetic order, or give one to a crystal that really has none."], "caution": "Some of these results are doubtful; see the notes after them.", "structure": {"cell": {"a": 5.217, "c": 9.224}, "sites": [["Zn", "2c", "1/3", "2/3", 0.25], ["Ni", "2d", "2/3", "1/3", 0.25], ["Pd", "2b", 0, 0, 0], ["F", "12i", 0.004, 0.3498, 0.6336]], "relaxed_in": "r²SCAN+U (U = 2.4 eV on Ni)", "starting_structure": "a calculated one from the Alexandria database"}, "values": {"electron_mass_mₑ": 3.0, "electron_masses_by_direction_mₑ": {"in the ab plane": 3.6, "along c": 2.2}, "electron_density_of_states_mass_mₑ": 4.9, "effective_density_of_conduction_states_at_300_K_per_cm3": 2.7e+20, "conduction_bottom_at": "M", "distance_to_the_next_conduction_band_of_its_spin_eV": 0.0, "distance_to_the_conduction_bottom_of_the_other_spin_eV": 1.82, "hole_mass_mₑ": 3.0, "hole_masses_by_direction_mₑ": {"in the ab plane": 3.5, "along c": 2.5}, "hole_density_of_states_mass_mₑ": 3.0, "effective_density_of_valence_states_at_300_K_per_cm3": 1.3e+20, "valence_top_at": "Γ", "distance_to_the_next_valence_band_of_its_spin_eV": 0.0, "distance_to_the_valence_top_of_the_other_spin_eV": 0.29}, "ground_state": {"method": "r²SCAN+U", "program": "dft", "energy_above_hull_meV_per_atom": 18, "magnetic_order": "ferrimagnetic"}, "notes_on_the_results": {"notes": ["Two bands of one spin meet at the valence top, to within 5 meV.", "The gap of these bands, 2.02 eV, is well under HSE06's, 3.69, but HSE06 can overstate the gaps of such compounds, so either may be the nearer.", "The remaining notes are on the crystal's structure and ground state.", "The crystal has moments on Pd, which has no U, and in our tests on such compounds the gap in r²SCAN+U was typically a third of HSE06's."], "on_the_method": {"known_error": "We have no test on magnets or on bands as narrow as its holes', whose masses depend strongly on the functional and the U, and whose real carriers often hop as small polarons."}}, "run_times": {"this_property": ["r²SCAN+U single point with band energies, 5 runs (18 atoms, 196 k-points, spin-polarised): from 16 s (bands at 40 k-points) to 55 s (bands at 320 k-points) on 16 vCPUs (AMD EPYC), summing to 2.9 min.", "BoltzTraP2, band interpolation and Boltzmann transport (18 atoms, 12 bands, 390 irreducible k-points): 13 s on 4 vCPUs (AMD EPYC).", "Together these used 47 vCPU-minutes."]}}